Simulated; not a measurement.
{"title": "PH₃(g) → PH₂* + H*, at a threefold atom at the trench's edge and the dimer atom that it bears (bare Ga and bare As) on GaAs(001)-β2(2×4)", "sort": "dissociative adsorption", "process": "epitaxy on GaAs from the vapour, or its doping, pretreatment or contamination", "equation": "PH₃(g) → PH₂* + H*", "surface": "GaAs(001)-β2(2×4): two As dimers on top and one in a trench. It is clean. The site is a threefold atom at the trench's edge and the dimer atom that it bears (Ga and As), which are bare. In the equation, * marks a group on the surface.", "molecules": ["phosphine"], "series": [{"series": "dissociative adsorption, as the reaction changes (crystal: GaAs; face: (001)-β2(2×4); cover of the other sites: none; at a threefold atom at the trench's edge and the dimer atom that it bears (bare Ga and bare As))", "what_changes": "the reaction", "here": "PH₃(g) → PH₂* + H*"}, {"series": "dissociative adsorption, as the site changes (reaction: PH₃(g) → PH₂* + H*; crystal: GaAs; face: (001)-β2(2×4); cover of the other sites: none)", "what_changes": "the site", "here": "at a threefold atom at the trench's edge and the dimer atom that it bears (bare Ga and bare As)"}, {"series": "dissociative adsorption, as the crystal changes (reaction: PH₃(g) → PH₂* + H*; face: (001)-β2(2×4); cover of the other sites: none; site: a threefold atom at the trench's edge and the dimer atom that it bears)", "what_changes": "the crystal", "here": "GaAs, at a threefold atom at the trench's edge and the dimer atom that it bears (bare Ga and bare As)"}], "method": {"slab": "The slab has 7 atomic layers, and was built at the bulk's r²SCAN+rVV10 lattice constants. Its lowest two layers are held, as is the underside's ending of H on three dangling bonds in four. The top's reconstruction and cover were chosen, and weren't tested against others. For this record DFT relaxed all but the 56 held atoms of the slab's 124 (Ga₄₄As₅₆H₂₄), in a periodic cell of 15.97 by 15.97 Å at 90° (2.55 nm²) that is 22.5 Å high.", "dft": "Plane-wave PAW DFT in our DFT code, with a cutoff of 510 eV (around which the plane waves fade out), the single k-point (0.25, 0.25), Gaussian smearing of 0.02 eV and a dipole correction. Each gas is one molecule in a box, at the same cutoff. Structures were converged on r²SCAN+rVV10's own forces, to 0.03 eV/Å unless a doubt says otherwise, by our optimiser, in which a learned potential only chooses the next point. Each energy is then a single point with a search for lower electronic states, magnetic ones included. The values in HSE06-D3(BJ), rev-vdW-DF2, RPBE and ωB97M-V are such single points on r²SCAN+rVV10's structures, and not those methods' own minima or saddles. RPBE has no dispersion term, so can put a state that dispersion binds, as it does a large adsorbed molecule, far too high.", "search": "Paths were searched with the potential PET-MAD (PET-MAD-S 1.6, learned from r²SCAN without spin), with D3(BJ) added. From 2 choices of reacting atoms it relaxed 107 poses with the bonds half made, tried to climb from 16 of them to saddles, and drove the bonds from 10 other starts, and found 21 paths, repeats included. The choices were of these sorts: PH₂ goes to the Ga atom and H to the As atom; PH₂ goes to the As atom and H to the Ga atom. 3 of the lowest paths were then tried in DFT. The record gives one that runs downhill from the gas if there is one, and otherwise the lowest, preferring those without side reactions. Each saddle has a negative curvature in DFT, and was followed down on both sides. A lower path, or another reaction altogether, may exist. Any barrier between the gas and the path's start wasn't searched for in DFT.", "zero_point_terms": "They are harmonic, from the vibrations of 10 atoms at and around the reacting bonds, with all the others held. Each is for r²SCAN+rVV10's own states, and needn't suit a method whose value is between others.", "warnings": "The optimiser's points go through the program's interface for dynamics, which can warn of a trajectory's energy whenever the search jumps to an unrelated structure. A real change of electronic state at a given structure shows against its single point, and is then listed as a doubt."}, "known_errors": ["This sort of step missed our check against measurements. Against 3 measured activation energies of hydrides' and HCl's sticking on Si(001) and Ge(001), with zero-point terms added and the lowest of our mechanisms for each, r²SCAN+rVV10 was off by 0.33 eV on average (98% of their mean size), and too low in each. On the same structures the error was 0.26 eV (77%) in HSE06-D3(BJ), 0.21 eV (62%) in rev-vdW-DF2, 0.19 eV (57%) in RPBE. An apparent activation energy of sticking is only a rough measure of the saddle's energy from the gas.", "In 94 random steps of this kind, a second search with two to four times the tries found a path more than 0.1 eV lower, or one with no barrier, in 6, where barriers averaged 1.0 eV. Six slower ones hadn't ended, and neither search can find a mechanism that wasn't among its routes.", "On our structures, mostly of non-metals, VASP's single points repeated 133 of r²SCAN+rVV10's barriers to 0.008 eV on average (1% of their mean size), and 159 reaction energies to 0.012 eV (1%). A finer k-mesh moved such values by under 0.01 eV on average (under 1%), and by 0.17 eV at most.", "Energies are electronic ones, extrapolated to no smearing, with no zero-point, thermal or entropy terms and no spin–orbit coupling. They hold for this slab and coverage, and the slab's size wasn't varied for this case."], "reacting_bonds": {"site_and_mechanism": "PH₂ goes to the Ga atom and H to the As atom", "bonds_to_form": ["P125–Ga14", "H126–As4"], "bonds_to_break": ["P125–H126"]}, "outcome": "One saddle was found on the path.", "values": [{"quantity": "barrier", "definition": "The energy of the saddle less that of the path's start.", "eV": {"r²SCAN+rVV10": 1.21, "HSE06-D3(BJ)": 1.28, "rev-vdW-DF2": 1.18, "RPBE": 1.11, "ωB97M-V": 1.52}, "agreement": "The slab's 4 methods with dispersion span 0.34 eV, or 28% of r²SCAN+rVV10's value.", "zero_point_term_to_add_eV": {"r²SCAN+rVV10": -0.11}}, {"quantity": "saddle's energy from the gas", "definition": "The energy of the saddle less that of the reactants apart. It's negative where the saddle lies below the gas's level.", "eV": {"r²SCAN+rVV10": 0.38, "HSE06-D3(BJ)": 0.31, "rev-vdW-DF2": 0.52, "RPBE": 0.92, "ωB97M-V": 0.72}, "agreement": "The slab's 4 methods with dispersion agree on the sign, and span 0.41 eV, or 108% of r²SCAN+rVV10's value. RPBE, without dispersion, has the same sign as r²SCAN+rVV10.", "zero_point_term_to_add_eV": {"r²SCAN+rVV10": -0.03}}, {"quantity": "reverse barrier", "definition": "The energy of the saddle less that of the path's end.", "eV": {"r²SCAN+rVV10": 1.15, "HSE06-D3(BJ)": 1.24, "rev-vdW-DF2": 1.08, "RPBE": 1.05, "ωB97M-V": 1.55}, "agreement": "The slab's 4 methods with dispersion span 0.47 eV, or 41% of r²SCAN+rVV10's value.", "zero_point_term_to_add_eV": {"r²SCAN+rVV10": -0.07}}, {"quantity": "adsorption energy", "definition": "The energy of the path's start less that of the reactants apart. It's negative where the gas binds, before it reacts. Only places near the reacting sites were searched.", "eV": {"r²SCAN+rVV10": -0.83, "HSE06-D3(BJ)": -0.97, "rev-vdW-DF2": -0.66, "RPBE": -0.19, "ωB97M-V": -0.8}, "agreement": "The slab's 4 methods with dispersion agree on the sign, and span 0.31 eV, or 37% of r²SCAN+rVV10's value. RPBE, without dispersion, has the same sign as r²SCAN+rVV10.", "zero_point_term_to_add_eV": {"r²SCAN+rVV10": 0.07}}, {"quantity": "reaction energy", "definition": "The energy of the path's end less that of the reactants apart. It's negative where the step releases energy. The product is the minimum in which this path ends, and may not be the lowest.", "eV": {"r²SCAN+rVV10": -0.77, "HSE06-D3(BJ)": -0.94, "rev-vdW-DF2": -0.56, "RPBE": -0.13, "ωB97M-V": -0.83}, "agreement": "The slab's 4 methods with dispersion agree on the sign, and span 0.38 eV, or 49% of r²SCAN+rVV10's value. RPBE, without dispersion, has the same sign as r²SCAN+rVV10.", "zero_point_term_to_add_eV": {"r²SCAN+rVV10": 0.03}}], "rate_constants": {"about": "log₁₀ of rates in s⁻¹ over one saddle at one site, by harmonic transition-state theory. Each takes its method's energies, and r²SCAN+rVV10's quantum vibrations of the atoms that the zero-point terms cover, with those under 50 cm⁻¹ raised to that. The spread is that of the methods with dispersion. It isn't the whole error, since tunnelling, other paths, anharmonic motion and the other atoms' entropy are left out. None is given where a barrier is too low for the theory, or from a molecule that the method binds by under 3kT. They haven't been checked against measurements, and aren't rates of growth or etching.", "tables": [{"of": "From the gas over the saddle. It's for a free site and an ideal gas at 1 Torr, and holds while adsorbed molecules mostly desorb again. None is given where they would mostly fill the site.", "rates": [{"celsius": 400, "log10_per_second": {"r²SCAN+rVV10": -0.5, "HSE06-D3(BJ)": 0.0, "rev-vdW-DF2": -1.6, "RPBE": -4.6, "ωB97M-V": -3.1}, "spread_in_decades": 3.1}, {"celsius": 550, "log10_per_second": {"r²SCAN+rVV10": 0.1, "HSE06-D3(BJ)": 0.5, "rev-vdW-DF2": -0.8, "RPBE": -3.2, "ωB97M-V": -2.0}, "spread_in_decades": 2.5}, {"celsius": 700, "log10_per_second": {"r²SCAN+rVV10": 0.5, "HSE06-D3(BJ)": 0.9, "rev-vdW-DF2": -0.2, "RPBE": -2.3, "ωB97M-V": -1.2}, "spread_in_decades": 2.1}]}, {"of": "From the path's start over the saddle. The molecule can desorb instead, so this doesn't rank gases by how readily they react.", "rates": [{"celsius": 400, "log10_per_second": {"r²SCAN+rVV10": 4.0, "HSE06-D3(BJ)": 3.5, "rev-vdW-DF2": 4.2, "RPBE": null, "ωB97M-V": 1.7}, "spread_in_decades": 2.5}, {"celsius": 550, "log10_per_second": {"r²SCAN+rVV10": 5.5, "HSE06-D3(BJ)": 5.1, "rev-vdW-DF2": 5.7, "RPBE": null, "ωB97M-V": 3.6}, "spread_in_decades": 2.1}, {"celsius": 700, "log10_per_second": {"r²SCAN+rVV10": 6.6, "HSE06-D3(BJ)": 6.2, "rev-vdW-DF2": 6.7, "RPBE": null, "ωB97M-V": 5.0}, "spread_in_decades": 1.7}]}, {"of": "Backwards from the path's end over the saddle.", "rates": [{"celsius": 400, "log10_per_second": {"r²SCAN+rVV10": 4.4, "HSE06-D3(BJ)": 3.7, "rev-vdW-DF2": 4.9, "RPBE": 5.1, "ωB97M-V": 1.4}, "spread_in_decades": 3.5}, {"celsius": 550, "log10_per_second": {"r²SCAN+rVV10": 5.9, "HSE06-D3(BJ)": 5.3, "rev-vdW-DF2": 6.3, "RPBE": 6.5, "ωB97M-V": 3.4}, "spread_in_decades": 2.9}, {"celsius": 700, "log10_per_second": {"r²SCAN+rVV10": 7.0, "HSE06-D3(BJ)": 6.5, "rev-vdW-DF2": 7.3, "RPBE": 7.5, "ωB97M-V": 4.9}, "spread_in_decades": 2.4}]}]}, "states": {"about": "All of these are r²SCAN+rVV10's, unless a key names another method. An atom's number is its place in the cell, and a bonded neighbour is any atom within about 1.3 times the sum of the covalent radii, which at a saddle can be a mere contact. Energies count from the surface before the step, with any arriving gas far away. An imaginary wavenumber is from DFT's curvature along a direction that the optimiser's model gave, so its size is a lower limit. Stiff vibrations are the harmonic ones above 1300 cm⁻¹, of the atoms around the reacting bonds alone. Bader's charges are left out where their basins were doubtful, and on a slab with covalent bonds between like atoms, where their signs can mislead. Löwdin's are on another scale, and are too positive by the electrons that their orbitals miss, as their mean shows. A slab's gap and edges are those of the whole thin slab at its k-points, surface states and underside included, so they aren't the material's own. Those points omit Γ, so they can overstate even the slab's gap, and serve only to compare states. Where a molecule has no bound empty level, its LUMO is a state of its box. The dipole is the whole cell's, and is positive where its positive end is on top.", "in_order": [{"state": "the surface before the step", "is": "a minimum", "bonded_neighbours_Å": {"As4": "Ga14 2.39, Ga13 2.52, As6 2.51", "Ga14": "As4 2.39, As31 2.41, As27 2.46"}, "loewdin_charges_e": {"As4": -0.03, "Ga14": 0.23, "mean of all atoms": 0.03}, "gap_eV": {"r²SCAN+rVV10": 1.57, "HSE06-D3(BJ)": 2.01}, "band_edges_from_the_vacuum_eV": {"r²SCAN+rVV10": {"highest_filled": -5.35, "lowest_empty": -3.77}, "HSE06-D3(BJ)": {"highest_filled": -5.56, "lowest_empty": -3.55}}, "dipole_e_Å": -0.84}, {"state": "the arriving gas", "is": "a molecule of PH₃", "lengths_Å": {"P125–H126": 1.42}, "stiff_vibrations_per_cm": [2395, 2403, 2405], "bonded_neighbours_Å": {"P125": "H126 1.42, H127 1.42, H128 1.42", "H126": "P125 1.42"}, "loewdin_charges_e": {"P125": 0.06, "H126": 0.04, "mean of all atoms": 0.05}, "homo_lumo_gap_eV": {"r²SCAN+rVV10": 6.77, "HSE06-D3(BJ)": 6.92}}, {"state": "the path's start", "is": "a minimum", "energy_eV": -0.83, "lengths_Å": {"P125–Ga14": 2.5, "H126–As4": 4.32, "P125–H126": 1.41}, "stiff_vibrations_per_cm": [2433, 2459, 2465], "bonded_neighbours_Å": {"As4": "Ga14 2.43, Ga13 2.49, As6 2.51", "Ga14": "As4 2.43, As31 2.43, As27 2.49, P125 2.50", "P125": "H126 1.41, H127 1.41, H128 1.41, Ga14 2.50", "H126": "P125 1.41"}, "loewdin_charges_e": {"As4": -0.08, "Ga14": 0.08, "P125": 0.37, "H126": 0.07, "mean of all atoms": 0.03}, "gap_eV": {"r²SCAN+rVV10": 1.6, "HSE06-D3(BJ)": 2.03}, "dipole_e_Å": -0.57}, {"state": "the saddle", "is": "a saddle", "energy_eV": 0.38, "lengths_Å": {"P125–Ga14": 2.37, "H126–As4": 1.82, "P125–H126": 1.73}, "angles_deg": {"H126–P125–Ga14": 79, "P125–H126–As4": 122}, "imaginary_wavenumber_per_cm": 881, "stiff_vibrations_per_cm": [2316, 2443], "bonded_neighbours_Å": {"As4": "H126 1.82, Ga14 2.48, Ga13 2.52, As6 2.49", "Ga14": "P125 2.37, As31 2.42, As27 2.47, As4 2.48", "P125": "H127 1.41, H128 1.43, H126 1.73, Ga14 2.37", "H126": "P125 1.73, As4 1.82"}, "loewdin_charges_e": {"As4": -0.02, "Ga14": 0.09, "P125": 0.11, "H126": 0.08, "mean of all atoms": 0.03}, "gap_eV": {"r²SCAN+rVV10": 1.58, "HSE06-D3(BJ)": 2.02}, "dipole_e_Å": -0.65}, {"state": "the path's end", "is": "a minimum", "energy_eV": -0.77, "lengths_Å": {"P125–Ga14": 2.33, "H126–As4": 1.51, "P125–H126": 4.09}, "stiff_vibrations_per_cm": [2191, 2358, 2367], "bonded_neighbours_Å": {"As4": "H126 1.51, As6 2.49, Ga14 2.50, Ga13 2.50", "Ga14": "P125 2.33, As31 2.46, As27 2.50, As4 2.50", "P125": "H128 1.42, H127 1.42, Ga14 2.33", "H126": "As4 1.51"}, "loewdin_charges_e": {"As4": 0.16, "Ga14": 0.13, "P125": -0.04, "H126": 0.05, "mean of all atoms": 0.03}, "gap_eV": {"r²SCAN+rVV10": 1.56, "HSE06-D3(BJ)": 2.0}, "dipole_e_Å": -0.73}]}, "structures": {"about": "Positions in Å of the reacting groups and the atoms that hold them, with the vacuum along +z. The slab is periodic in its plane, so two bonded atoms may be printed a cell apart. The minima and saddles are r²SCAN+rVV10's.", "the path's start": "As4 8.04 6.70 15.60; As6 8.04 9.22 15.63; Ga13 6.10 6.19 14.12; Ga14 9.72 6.14 13.94; As27 10.07 3.98 12.75; As31 10.13 7.99 12.41; P125 11.90 6.14 15.16; H126 12.03 5.15 16.16; H127 12.25 7.28 15.90; H128 13.09 5.92 14.44", "the saddle": "As4 7.98 6.79 15.41; As6 8.02 9.27 15.61; Ga13 5.93 6.16 14.08; Ga14 9.87 6.13 13.94; As27 10.08 3.98 12.75; As31 10.17 7.99 12.42; P125 10.95 6.15 16.06; H126 9.29 6.23 16.55; H127 11.19 7.53 16.23; H128 12.26 5.67 16.36", "the path's end": "As4 8.04 6.83 15.20; As6 8.03 9.28 15.59; Ga13 5.93 6.17 14.03; Ga14 10.16 6.11 14.09; As27 10.08 3.99 12.77; As31 10.14 7.94 12.45; P125 11.96 6.05 15.58; H126 8.02 6.38 16.65; H127 12.00 7.47 15.69; H128 12.91 6.03 14.53"}, "run_times": ["relaxations with the learned potential PET-MAD and D3(BJ) (124 atoms): 31 s on 8 vCPUs (AMD EPYC).", "search for the step's paths with the learned potential PET-MAD and D3(BJ) (128 atoms): 1,345 s on 16 vCPUs (Intel Xeon).", "r²SCAN+rVV10 relaxation in our DFT code, with the learned potential PET-MAD choosing the steps, 2 runs (124 to 128 atoms): 63 to 68 s each on 16 vCPUs (AMD EPYC).", "r²SCAN+rVV10 single point in our DFT code, with a search for lower electronic states, 5 runs (124 to 128 atoms): 157 to 275 s each on 16 vCPUs (AMD EPYC).", "r²SCAN+rVV10 relaxation of a molecule in our DFT code, with the learned potential PET-MAD choosing the steps, 2 runs (4 atoms): 12 to 22 s each on 8 vCPUs (AMD EPYC).", "r²SCAN+rVV10 single point of a molecule in our DFT code, with a search for lower electronic states (4 atoms): 16 s on 8 vCPUs (AMD EPYC).", "r²SCAN+rVV10 search for saddles and their ends in our DFT code, with the learned potential PET-MAD choosing the steps (128 atoms): 1,204 s on 16 vCPUs (AMD EPYC).", "rev-vdW-DF2 single point of a molecule in our DFT code, with a search for lower electronic states (4 atoms): 9 s on 8 vCPUs (AMD EPYC).", "RPBE single point of a molecule in our DFT code, with a search for lower electronic states (4 atoms): 6 s on 8 vCPUs (AMD EPYC).", "HSE06-D3(BJ) single point of a molecule in our DFT code, with a search for lower electronic states (4 atoms): 10 s on 8 vCPUs (AMD EPYC).", "ωB97M-V single point of a molecule in our DFT code, with a search for lower electronic states (4 atoms): 29 s on 8 vCPUs (AMD EPYC).", "rev-vdW-DF2 single point in our DFT code, with a search for lower electronic states (124 atoms): 110 s on 16 vCPUs (AMD EPYC).", "RPBE single point in our DFT code, with a search for lower electronic states (124 atoms): 95 s on 16 vCPUs (AMD EPYC).", "HSE06-D3(BJ) single point in our DFT code, with a search for lower electronic states (124 atoms): 34 s on one H100.", "ωB97M-V single point in our DFT code, with a search for lower electronic states (124 atoms): 90 s on one H200.", "rev-vdW-DF2 single points on 3 structures in our DFT code, with a search for lower electronic states (128 atoms): 355 s on 16 vCPUs (AMD EPYC).", "RPBE single points on 3 structures in our DFT code, with a search for lower electronic states (128 atoms): 1,541 s on 16 vCPUs (Intel Xeon).", "a run of our DFT code that needed more memory, 2 runs (128 atoms): 1,033 to 1,946 s each on 16 vCPUs (AMD EPYC, Intel Xeon Platinum 8488C).", "HSE06-D3(BJ) single points on 3 structures in our DFT code, with a search for lower electronic states (128 atoms): 4,526 s on 32 vCPUs (AMD EPYC 9755).", "ωB97M-V single points on 3 structures in our DFT code, with a search for lower electronic states (128 atoms): 290 s on one H100.", "r²SCAN+rVV10 force constants by finite differences in our DFT code, 4 runs (124 to 128 atoms): 1,285 to 5,473 s each on 16 vCPUs (AMD EPYC, Intel Xeon).", "r²SCAN+rVV10 force constants by finite differences in our DFT code (4 atoms): 36 s on 8 vCPUs (AMD EPYC)."]}